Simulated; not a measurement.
{"material": "amorphous Ta₁O₁.₈₂N₀.₄₅ on 4H-SiC", "family": "amorphous insulators on GaN and silicon carbide", "design": {"channel": "4H-SiC", "host": "Ta", "guest": null, "share": 0.2, "nitrogen": 0.2}, "what": "one cell of amorphous Ta₁O₁.₈₂N₀.₄₅", "formula": "Ta30N14O54", "method": "Quenched from the melt with the learned potential PET-MAD, which also gave the vibrations, and relaxed with its cell in r²SCAN (our DFT code). The gap with vibrations is from one snapshot, so its difference from the gap at rest is noisy. A gap is at Γ. It passes over one filled level for every 20 anions, and up to as many empty ones that are spread over fewer than ten atoms. The optical permittivity is from r²SCAN in VASP.", "check_against_measurements": {"summary": "Barriers for holes were compared with 18 photoemission values from three groups, mostly of simple oxides on GaN. A change of insulator within one group's values was 0.63 eV off, against 1.03 eV for predicting no change, but among the metal oxides alone it was hardly better than predicting no change. Barriers for electrons failed the same check (1.6 eV off, no better than no change), and oxynitrides, the interface's own dipole and the other properties are unchecked.", "properties": {"barrier for holes": {"bar": "missed, with an error in a change of 0.63 eV, where 0.5 was allowed and predicting no change gives 1.03", "least_change_taken_as_resolved": "0.65 eV"}}, "failed": {"barrier for electrons": "an error in a change of 1.63 eV, against a bar of 0.50 and 1.60 for predicting no change"}}, "known_limit": "Against 12 measured cases on GaN and SiC, ten of this method's conduction edges were within about 0.8 eV, as often high as low. MgO's was about 3 eV too low, and that of an oxide of Al and Ti 1.5 eV too high. So a change in the barrier for electrons between insulators was no better than predicting none.", "caveats": ["By our own rule, a cell is partly crystallised if its cations' strongest Bragg peak is over half a perfect crystal's. Glassy ones have 0.15 to 0.4 of it, and some lie between.", "The hybrid's gaps of these glasses can miss those of real films by about 2 eV either way. Silica's is 9.9 eV against a measured 8.9 (Afanas'ev and Stesmans, 2000), and MgO's barriers on GaN are 2.3 eV for holes and 0.1 for electrons, against a measured 1.2 and 2.8 (Supardan and colleagues, 2019)."], "quench_ps": 14.7, "partly_crystallised": false, "density_g_cm3": 7.298, "optical_permittivity_zz": 4.835, "gap_ev": {"r2scan": 3.169, "hse06": 4.018, "dielectric_dependent_pbe0": 4.424, "dielectric_dependent_pbe0_with_vibrations": 4.171}, "cations": {"Ta": {"anions_around": 5.467, "median_bond_angstrom": 1.96}}, "largest_force_left_ev_angstrom": 0.028, "structure_from_learned_potential": {"lattice_angstrom": [[11.439, 0.0, 0.0], [0.0, 11.439, 0.0], [0.0, 0.0, 11.439]], "sites_fractional": [["O", 0.9751, 0.0161, 0.0632], ["Ta", 0.132, 0.5257, 0.2276], ["Ta", 0.1984, 0.3372, 0.5505], ["N", 0.2905, 0.0629, 0.8004], ["Ta", 0.1491, 0.1147, 0.3953], ["Ta", 0.8227, 0.2745, 0.1759], ["O", 0.7178, 0.0255, 0.4833], ["O", 0.3066, 0.8491, 0.1472], ["Ta", 0.5525, 0.2363, 0.1712], ["O", 0.1356, 0.7939, 0.4398], ["O", 0.9543, 0.638, 0.6888], ["O", 0.5024, 0.444, 0.7116], ["N", 0.357, 0.829, 0.4131], ["N", 0.4654, 0.9621, 0.9692], ["O", 0.8916, 0.5011, 0.8913], ["Ta", 0.5534, 0.5312, 0.1024], ["O", 0.2875, 0.204, 0.4693], ["O", 0.3899, 0.1947, 0.1301], ["O", 0.2313, 0.997, 0.3129], ["Ta", 0.3965, 0.9229, 0.8123], ["O", 0.8005, 0.2248, 0.451], ["Ta", 0.823, 0.2406, 0.7449], ["N", 0.6662, 0.2174, 0.6537], ["O", 0.5662, 0.4665, 0.9442], ["O", 0.0331, 0.0726, 0.8442], ["O", 0.8015, 0.4949, 0.4268], ["O", 0.83, 0.1166, 0.2066], ["O", 0.7854, 0.7808, 0.6536], ["O", 0.6823, 0.2628, 0.0718], ["Ta", 0.4384, 0.5551, 0.6056], ["N", 0.9871, 0.0467, 0.3726], ["Ta", 0.5552, 0.2902, 0.7545], ["O", 0.5496, 0.1828, 0.8844], ["Ta", 0.4114, 0.8055, 0.0351], ["N", 0.0684, 0.266, 0.4512], ["O", 0.9687, 0.311, 0.8097], ["O", 0.4873, 0.3927, 0.1603], ["Ta", 0.2443, 0.8125, 0.5644], ["Ta", 0.9905, 0.4792, 0.7088], ["O", 0.4839, 0.0798, 0.5128], ["O", 0.5841, 0.3446, 0.465], ["Ta", 0.8757, 0.0635, 0.5015], ["Ta", 0.8959, 0.006, 0.9191], ["O", 0.5751, 0.1708, 0.3175], ["Ta", 0.0285, 0.4043, 0.9565], ["O", 0.9321, 0.9226, 0.5716], ["O", 0.1183, 0.8177, 0.6775], ["Ta", 0.1654, 0.1694, 0.8324], ["O", 0.5862, 0.8168, 0.5495], ["O", 0.5785, 0.8092, 0.108], ["Ta", 0.651, 0.4746, 0.3807], ["O", 0.7186, 0.3668, 0.813], ["O", 0.4373, 0.638, 0.0682], ["N", 0.5875, 0.9216, 0.7885], ["N", 0.3725, 0.9249, 0.6293], ["N", 0.1928, 0.2398, 0.6853], ["Ta", 0.9505, 0.8052, 0.6864], ["Ta", 0.224, 0.8297, 0.2977], ["O", 0.7474, 0.9484, 0.0046], ["Ta", 0.6571, 0.927, 0.1789], ["N", 0.0796, 0.4593, 0.5725], ["O", 0.6021, 0.5766, 0.2594], ["O", 0.9117, 0.1472, 0.6376], ["O", 0.72, 0.5624, 0.0614], ["Ta", 0.6383, 0.188, 0.4803], ["O", 0.6891, 0.3559, 0.2605], ["Ta", 0.9475, 0.9723, 0.2224], ["Ta", 0.4896, 0.9136, 0.4671], ["O", 0.3306, 0.4398, 0.5448], ["Ta", 0.6328, 0.7778, 0.7103], ["Ta", 0.2394, 0.2627, 0.1321], ["Ta", 0.6134, 0.0327, 0.9242], ["O", 0.1849, 0.0255, 0.5413], ["O", 0.0632, 0.8608, 0.2263], ["N", 0.3362, 0.7918, 0.8867], ["O", 0.5954, 0.0669, 0.1121], ["Ta", 0.3245, 0.0989, 0.6178], ["O", 0.9195, 0.3415, 0.2881], ["N", 0.1652, 0.2772, 0.9736], ["Ta", 0.7231, 0.52, 0.9024], ["N", 0.7868, 0.1168, 0.8553], ["N", 0.2391, 0.4035, 0.2159], ["O", 0.2145, 0.6625, 0.2463], ["O", 0.8741, 0.3865, 0.6191], ["Ta", 0.9503, 0.3908, 0.4508], ["O", 0.919, 0.3103, 0.0464], ["O", 0.3042, 0.6658, 0.5966], ["O", 0.037, 0.5116, 0.3583], ["O", 0.5727, 0.9252, 0.3191], ["O", 0.109, 0.4808, 0.829], ["O", 0.5009, 0.6778, 0.7062], ["O", 0.8109, 0.882, 0.2345], ["O", 0.4283, 0.2212, 0.6795], ["O", 0.1434, 0.1767, 0.2275], ["O", 0.9173, 0.8638, 0.8365], ["O", 0.5468, 0.5682, 0.4881], ["O", 0.6949, 0.6578, 0.8247], ["O", 0.056, 0.5146, 0.079]]}, "structure_after_r2scan": {"lattice_angstrom": [[11.178, -0.01, 0.001], [-0.01, 11.324, -0.118], [0.001, -0.118, 11.665]], "sites_fractional": [["O", 0.982, 0.0228, 0.0514], ["Ta", 0.133, 0.5232, 0.2346], ["Ta", 0.2011, 0.3362, 0.5484], ["N", 0.2858, 0.0669, 0.8013], ["Ta", 0.1511, 0.1078, 0.3984], ["Ta", 0.8196, 0.2816, 0.1746], ["O", 0.7033, 0.0253, 0.4801], ["O", 0.3135, 0.8458, 0.1455], ["Ta", 0.5419, 0.2277, 0.1781], ["O", 0.1401, 0.8048, 0.431], ["O", 0.9652, 0.6326, 0.6995], ["O", 0.5041, 0.452, 0.7069], ["N", 0.37, 0.8386, 0.4139], ["N", 0.4612, 0.963, 0.9681], ["O", 0.8968, 0.5052, 0.8926], ["Ta", 0.5487, 0.5212, 0.1008], ["O", 0.2911, 0.2007, 0.4739], ["O", 0.375, 0.1822, 0.1377], ["O", 0.2515, 0.0057, 0.3152], ["Ta", 0.392, 0.9229, 0.816], ["O", 0.7995, 0.223, 0.4523], ["Ta", 0.825, 0.2365, 0.7415], ["N", 0.6636, 0.2273, 0.6542], ["O", 0.5649, 0.4551, 0.94], ["O", 0.0298, 0.0714, 0.8322], ["O", 0.7977, 0.4978, 0.429], ["O", 0.8369, 0.1249, 0.207], ["O", 0.7844, 0.7575, 0.6558], ["O", 0.6744, 0.2525, 0.0774], ["Ta", 0.4371, 0.5618, 0.6009], ["N", 0.9875, 0.0388, 0.3813], ["Ta", 0.5546, 0.303, 0.7627], ["O", 0.546, 0.1888, 0.8855], ["Ta", 0.4147, 0.8017, 0.0305], ["N", 0.0731, 0.2693, 0.4422], ["O", 0.9721, 0.3091, 0.8099], ["O", 0.4741, 0.3852, 0.1539], ["Ta", 0.2482, 0.8239, 0.5588], ["Ta", 0.9987, 0.4723, 0.7119], ["O", 0.4855, 0.0844, 0.5199], ["O", 0.5778, 0.3531, 0.4636], ["Ta", 0.8692, 0.0538, 0.5011], ["Ta", 0.8965, 0.0042, 0.9149], ["O", 0.5634, 0.171, 0.3236], ["Ta", 0.0324, 0.4122, 0.9624], ["O", 0.9167, 0.9146, 0.5742], ["O", 0.1184, 0.8207, 0.6689], ["Ta", 0.1589, 0.1756, 0.8283], ["O", 0.5915, 0.821, 0.5576], ["O", 0.5875, 0.8043, 0.097], ["Ta", 0.6451, 0.4807, 0.3785], ["O", 0.7254, 0.368, 0.8134], ["O", 0.4355, 0.6311, 0.061], ["N", 0.5893, 0.9255, 0.7935], ["N", 0.3755, 0.9287, 0.6361], ["N", 0.1882, 0.2408, 0.6811], ["Ta", 0.9494, 0.7989, 0.6873], ["Ta", 0.2381, 0.8308, 0.2977], ["O", 0.7488, 0.9564, 0.003], ["Ta", 0.6668, 0.9224, 0.1737], ["N", 0.083, 0.4617, 0.5718], ["O", 0.5925, 0.5756, 0.2549], ["O", 0.912, 0.1432, 0.632], ["O", 0.7203, 0.5501, 0.0634], ["Ta", 0.6345, 0.1975, 0.4852], ["O", 0.6789, 0.3559, 0.2601], ["Ta", 0.9681, 0.9908, 0.2136], ["Ta", 0.5116, 0.9206, 0.4651], ["O", 0.3351, 0.4403, 0.5395], ["Ta", 0.6316, 0.7778, 0.7174], ["Ta", 0.2181, 0.2414, 0.1351], ["Ta", 0.6122, 0.0409, 0.9282], ["O", 0.1863, 0.0205, 0.5407], ["O", 0.0815, 0.8739, 0.218], ["N", 0.3307, 0.7909, 0.8875], ["O", 0.5881, 0.0593, 0.1189], ["Ta", 0.3273, 0.1011, 0.6214], ["O", 0.9145, 0.3498, 0.2895], ["N", 0.1581, 0.2741, 0.9774], ["Ta", 0.7237, 0.5206, 0.9046], ["N", 0.7841, 0.114, 0.8485], ["N", 0.2195, 0.3809, 0.2238], ["O", 0.2278, 0.6566, 0.2562], ["O", 0.8776, 0.3841, 0.6199], ["Ta", 0.9505, 0.393, 0.4523], ["O", 0.9142, 0.3216, 0.0466], ["O", 0.3035, 0.6717, 0.5861], ["O", 0.0374, 0.5176, 0.3637], ["O", 0.5895, 0.9121, 0.3157], ["O", 0.1183, 0.4752, 0.8332], ["O", 0.4947, 0.6829, 0.7097], ["O", 0.8305, 0.8916, 0.2162], ["O", 0.4268, 0.2274, 0.687], ["O", 0.111, 0.1447, 0.2175], ["O", 0.9168, 0.8573, 0.8353], ["O", 0.5464, 0.5806, 0.4853], ["O", 0.6878, 0.6626, 0.8381], ["O", 0.0592, 0.522, 0.0857]]}, "run_times": ["r²SCAN and HSE06 on the channel's crystal in our DFT code (8 atoms): 8 s on 16 vCPUs (Intel Xeon).", "melt, quench and vibrations of the glass with PET-MAD, 6 runs (98 atoms): 875 to 1,927 s each on 4 vCPUs (AMD EPYC, Intel Xeon).", "r²SCAN relaxation of the glass in our DFT code, 6 runs (98 atoms): 231 to 606 s each on 16 vCPUs (AMD EPYC, Intel Xeon).", "levels of the glass in our DFT code, once with HSE06 and twice with dielectric-dependent PBE0, 6 runs (98 atoms): 158 to 317 s each on 16 vCPUs (AMD EPYC).", "melt and quench of the insulator on the channel with PET-MAD, 10 runs (274 atoms): 662 to 1,821 s each on 16 vCPUs (AMD EPYC, Intel Xeon).", "r²SCAN relaxation of the stack in our DFT code, 10 runs (370 atoms): 206 to 547 s each on 16 vCPUs (AMD EPYC, Intel Xeon)."]}